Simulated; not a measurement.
{"formula": "MgTh8S17", "space_group": "C2/m", "property": "electric field gradients and quadrupole couplings", "method": {"name": "r²SCAN", "program": "dft", "known_error": "In our tests on 74 crystals, 83 quadrupole couplings of various elements lay typically 10% from the measured ones, and within 25% four times in five, though small ones can be far off."}, "notes": ["The gradients are for atoms at rest. Vzz is the tensor's principal value of largest size. A coupling is the size of eQVzz/h, for the isotope's tabulated quadrupole moment Q (Stone, IAEA, INDC(NDS)-0833, 2021). A site's number counts its element's sites in the structure's order.", "Spin–orbit coupling is left out, which can move the gradients at and beside Th. In our tests it moved some heavy elements' by next to nothing, and Bi's in Bi₂Se₃ by over half.", "We haven't compared a gradient at Th1, Th2 and Th3 with measurement, so the known error doesn't cover it.", "The remaining notes are on the crystal's structure and ground state.", "The gap in r²SCAN is typically 20 to 30% too narrow, by our tests."], "caution": "Some of these results are doubtful; see the notes after them.", "values": {"sites": {"Mg": {"Vzz_1e21_V_per_m2": -0.87, "asymmetry": 0.49, "Vzz_axis": "towards a neighbouring S", "isotope": "25Mg", "quadrupole_coupling_size_MHz": 4.19, "highest_NQR_line_MHz": 1.2}, "Th1": {"Vzz_1e21_V_per_m2": -12.5, "asymmetry": 0.15, "isotope": "229Th", "quadrupole_coupling_size_MHz": 936, "highest_NQR_line_MHz": 280}, "Th2": {"Vzz_1e21_V_per_m2": -14.2, "asymmetry": 0.68, "isotope": "229Th", "quadrupole_coupling_size_MHz": 1066, "highest_NQR_line_MHz": 298}, "Th3": {"Vzz_1e21_V_per_m2": 10.3, "asymmetry": 0.89, "isotope": "229Th", "quadrupole_coupling_size_MHz": 771, "highest_NQR_line_MHz": 208}, "S1": {"Vzz_1e21_V_per_m2": 0.98, "asymmetry": 0.43, "isotope": "33S", "quadrupole_coupling_size_MHz": 1.65, "highest_NQR_line_MHz": 0.848}, "S2": {"Vzz_1e21_V_per_m2": -2.11, "asymmetry": 0.28, "isotope": "33S", "quadrupole_coupling_size_MHz": 3.54, "highest_NQR_line_MHz": 1.79}, "S3": {"Vzz_1e21_V_per_m2": 1.5, "asymmetry": 0.59, "isotope": "33S", "quadrupole_coupling_size_MHz": 2.51, "highest_NQR_line_MHz": 1.33}, "S4": {"Vzz_1e21_V_per_m2": -1.89, "asymmetry": 0.28, "isotope": "33S", "quadrupole_coupling_size_MHz": 3.17, "highest_NQR_line_MHz": 1.61}, "S5": {"Vzz_1e21_V_per_m2": 0.86, "asymmetry": 0.26, "isotope": "33S", "quadrupole_coupling_size_MHz": 1.45, "highest_NQR_line_MHz": 0.731}, "S6": {"Vzz_1e21_V_per_m2": -1.7, "asymmetry": 0.7, "isotope": "33S", "quadrupole_coupling_size_MHz": 2.85, "highest_NQR_line_MHz": 1.54}, "S7": {"Vzz_1e21_V_per_m2": 1.04, "asymmetry": 0.5, "isotope": "33S", "quadrupole_coupling_size_MHz": 1.75, "highest_NQR_line_MHz": 0.908}}}, "structure": {"cell": {"a": 13.757, "b": 8.664, "c": 10.812, "beta": 101.26}, "sites": [["Mg", "2a", 0, 0, 0], ["Th", "4i", 0.2053, 0, 0.4549], ["Th", "4i", 0.3136, 0, 0.9755], ["Th", "8j", 0.056, 0.2448, 0.7048], ["S", "2c", 0, 0, 0.5], ["S", "4i", 0.0603, 0, 0.2298], ["S", "4i", 0.2062, 0, 0.7188], ["S", "4i", 0.3053, 0, 0.2454], ["S", "4i", 0.4773, 0, 0.8308], ["S", "8j", 0.1273, 0.3029, 0.4708], ["S", "8j", 0.1344, 0.1942, 0.9637]], "relaxed_in": "r²SCAN", "starting_structure": "a guess, made by putting other elements into another crystal's structure, and relaxing or resizing it with learned potentials"}, "ground_state": {"method": "r²SCAN", "program": "dft", "energy_above_hull_meV_per_atom": 0, "magnetic_order": "none"}, "notes_on_the_results": {"notes": ["Where the asymmetry is near 1, Vzz's sign and axis say little."]}, "run_times": {"this_property": ["r²SCAN single point with electric field gradients (26 atoms, 72 k-points): 7 s on 16 vCPUs (AMD EPYC)."]}}